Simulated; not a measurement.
{"formula": "Sr2NiSi3", "space_group": "Pmm2", "property": "Bader charges", "method": {"name": "r²SCAN, with Bader's analysis of the density", "program": "our DFT code", "known_error": "In our tests on over 100 crystals, our DFT code's and VASP's mean charges of an element differed by 0.01 e in the median, and by about 0.3 e at most, in perchlorates, where our DFT code's match a calculation with all the electrons."}, "notes": ["Sites are numbered by element in the order of the structure's list, and are given only where an element's atoms differ by 0.05 e or more.", "A Bader charge is not an oxidation state: in a salt it's usually smaller, and in an alloy it also counts how the atoms share the space.", "Our own script averages the atoms' charges, and gives any maximum of the density on a bond between two like atoms of a non-metal or metalloid to those atoms.", "Electrons between the atoms, as in an electride, count as an atom's unless the density has a maximum there."], "structure": {"cell": {"a": 3.946, "b": 4.718, "c": 7.142}, "sites": [["Sr", "1a", 0, 0, 0], ["Sr", "1c", 0.5, 0, 0.4905], ["Ni", "1b", 0, 0.5, 0.3282], ["Si", "1b", 0, 0.5, 0.6458], ["Si", "1d", 0.5, 0.5, 0.1742], ["Si", "1d", 0.5, 0.5, 0.8378]], "relaxed_in": "r²SCAN", "starting_structure": "a calculated one from the Alexandria database"}, "values": {"mean_charges_e": {"Sr": 1.36, "Ni": -0.81, "Si": -0.64}, "charges_of_unlike_sites_e": {"Si1": -0.59, "Si2": -0.45, "Si3": -0.88}, "mean_basin_volumes_Å3": {"Sr": 19.3, "Ni": 20.6, "Si": 24.6}}, "ground_state": {"method": "r²SCAN", "program": "our DFT code", "energy_above_hull_meV_per_atom": 23, "magnetic_order": "none"}, "notes_on_the_results": {"notes": ["The remaining notes are on the crystal's structure and ground state.", "Another structure of this formula, one from Alexandria in space group Fmmm, lies 19 meV per atom below the crystal."]}, "run_times": {"this_property": ["Our DFT code, r²SCAN single point with Bader charges (6 atoms, 630 k-points): 24 s on 4 vCPUs (AMD EPYC)."]}}